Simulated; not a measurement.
{"formula": "Cs4Ti3S14", "space_group": "C2/c", "property": "band gap under pressure", "method": {"name": "r²SCAN+rVV10, from cells of slightly less and more volume with the shape and atoms relaxed, at 0 K", "program": "dft", "known_error": "In our tests of r²SCAN on nine mostly stiff crystals without moments, the gap's dE/d ln V was on average 1.0 eV from the measured one and its dE/dP 7 meV per GPa, though a soft crystal's error per GPa can be many times that."}, "notes": ["The remaining notes are on the crystal's structure and ground state.", "The gap in r²SCAN+rVV10 is typically 20 to 30% too narrow, by our tests."], "caution": "Some of these results are doubtful; see the notes after them.", "values": {"gap_slope_with_pressure_meV_per_GPa": -44.0, "gap_slope_with_log_volume_eV": 0.92, "least_direct_gap_slope_with_log_volume_eV": 0.92, "hydrostatic_bulk_modulus_GPa": 20.9}, "structure": {"cell": {"a": 21.277, "b": 8.418, "c": 13.683, "beta": 113.37}, "sites": [["Cs", "8f", 0.0605, 0.2388, 0.1499], ["Cs", "8f", 0.2064, 0.3208, 0.6148], ["Ti", "4e", 0, 0.738, 0.25], ["Ti", "8f", 0.1672, 0.2537, 0.9175], ["S", "8f", 0.0416, 0.3425, 0.614], ["S", "8f", 0.0682, 0.0929, 0.916], ["S", "8f", 0.0844, 0.4745, 0.8702], ["S", "8f", 0.0971, 0.1656, 0.7165], ["S", "8f", 0.1466, 0.0365, 0.4011], ["S", "8f", 0.1725, 0.4917, 0.3435], ["S", "8f", 0.2207, 0.2818, 0.0976]], "relaxed_in": "r²SCAN+rVV10", "starting_structure": "a measured one from the Crystallography Open Database"}, "ground_state": {"method": "r²SCAN+rVV10", "program": "dft", "energy_above_hull_meV_per_atom": 0, "band_gap_eV": 1.48, "magnetic_order": "none"}, "notes_on_the_results": {"notes": ["With 2% less and more volume (steps of 0.02 in ln V), and the shape and atoms relaxed, the pressure changes by +0.44 and −0.39 GPa, which is a bulk modulus of 20.9 GPa. Each 1% of volume changes a by 0.35%, b by 0.29% and c by 0.51%, and the angles too.", "The r²SCAN+rVV10 gap changes by −18 meV when squeezed and by +18 meV when stretched, so dE/d ln V is 0.92 eV and dE/dP is −44.0 meV per GPa.", "The gap stays direct, so the least direct gap has nearly the same slope.", "A slope of under 1 eV in the volume is within the method's error, so even its sign is unsure."]}, "run_times": {"this_property": ["r²SCAN+rVV10 relaxation in a fixed cell, 7 runs (42 atoms, 36 k-points): from 47 s to 3.2 min (both of those: 6 steps) on 16 vCPUs, summing to 12 min.", "r²SCAN+rVV10 single point with band energies, 3 runs (42 atoms, 12 k-points, bands at 26 k-points): 19 to 37 s each on 16 vCPUs, summing to 88 s.", "Together these used 3.6 vCPU-hours."]}}